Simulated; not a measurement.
{"formula": "ScHfIn", "space_group": "I4mm", "property": "Bader charges", "method": {"name": "r²SCAN, with Bader's analysis of the density", "program": "our DFT code", "known_error": "In our tests on over 100 crystals, our DFT code's and VASP's mean charges of an element differed by 0.01 e in the median, and by about 0.3 e at most, in perchlorates, where our DFT code's match a calculation with all the electrons."}, "notes": ["A Bader charge is not an oxidation state: in a salt it's usually smaller, and in an alloy it also counts how the atoms share the space.", "Our own script averages the atoms' charges, and gives any maximum of the density on a bond between two like atoms of a non-metal or metalloid to those atoms.", "Electrons between the atoms, as in an electride, count as an atom's unless the density has a maximum there.", "The values leave out spin–orbit coupling."], "values": {"mean_charges_e": {"Sc": 1.26, "Hf": -0.15, "In": -1.11}, "mean_basin_volumes_Å3": {"Sc": 13.2, "Hf": 25.4, "In": 28.7}}, "structure": {"cell": {"a": 3.299, "c": 12.367}, "sites": [["Sc", "2a", 0, 0, 0], ["Hf", "2a", 0, 0, 0.3337], ["In", "2a", 0, 0, 0.6672]], "relaxed_in": "r²SCAN", "starting_structure": "a calculated one from the Alexandria database"}, "ground_state": {"method": "r²SCAN", "program": "our DFT code", "energy_above_hull_meV_per_atom": 72, "magnetic_order": "none"}, "run_times": {"this_property": ["Our DFT code, r²SCAN single point with Bader charges (3 atoms, 3,087 k-points): 23 s on 4 vCPUs (Intel Xeon)."]}}